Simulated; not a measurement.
{"formula": "K2BaNp2S7", "space_group": "I4/mmm", "property": "relaxed structure and formation energy", "method": {"name": "r²SCAN+rVV10", "program": "dft", "known_error": "On compounds of Pa to Cm in our tests, with or without rVV10, it missed over 50 measured formation enthalpies by 0.07 to 0.08 eV per atom and 147 volumes by 2.2% on average."}, "notes": ["A learned potential took the relaxation's first steps, and DFT finished it. No distortion of lower symmetry was looked for, except any that an order of spins or orbitals brings, so the crystal may be unstable against one.", "The hull is built from a list of measured and predicted phases of these elements, in the same method. Most of those were relaxed by a learned potential and then loosely by DFT, which in a few left the potential's cell as it was.", "In our tests the cohesive energies of Th to Cm missed by up to 1 eV per atom.", "A label such as S1 counts that element's sites, in the structure's order.", "The formation energy is relative to bcc K, bcc Ba, α-Np and orthorhombic S₈.", "Our list of phases has no other structure of this formula, so none was compared.", "A partly filled 5f shell has several states in r²SCAN, and a calculation can end in one that is up to 0.1 eV per atom above the lowest, with another gap and another ranking of the magnetic orders.", "The moments on neptunium are the spins alone, without the orbital moment, which opposes the spin and is usually as large or larger. The real moments on neptunium, and their order, may be quite different, or they may vanish.", "Neptunium has no stable isotope, so this crystal is radioactive.", "r²SCAN+rVV10 can choose the wrong magnetic order, or give one to a crystal that really has none."], "caution": "Some of these results are doubtful; see the notes after them.", "values": {"formation_energy_eV_per_atom": -1.658, "energy_above_hull_meV_per_atom": 133, "cohesive_energy_eV_per_atom": 4.61, "band_gap_eV": 0.43, "gap_is_direct": false, "least_direct_gap_eV": 0.62, "density_g_per_cm3": 4.39, "volume_Å3_per_atom": 28.83, "magnetic_order": "antiferromagnetic", "kind_of_order_is_decided_in_this_method": false, "net_moment_μB_per_formula_unit": 0.0, "dimensions_of_bonding": 3, "is_polar": false, "nearest_neighbours_Å": {"Np–S": 2.43, "K–S": 3.16, "Ba–S": 3.49}, "neighbours": {"K": "9 S (1 at 3.16, 4 at 3.47 and 4 at 3.69 Å)", "Ba": "12 S (8 at 3.49 and 4 at 3.68 Å) [BaS₁₂ cuboctahedron]", "Np": "6 S (1 at 2.43, 1 at 2.58 and 4 at 2.61 Å) [NpS₆ octahedron, angles 85 to 95°]", "S1": "2 Np at 2.58 Å (180° apart) and 4 Ba at 3.68 Å", "S2": "1 Np at 2.43 Å and 5 K (1 at 3.16 and 4 at 3.69 Å)", "S3": "2 Np at 2.61 Å (169° apart), 2 K at 3.47 Å and 2 Ba at 3.49 Å"}, "lowest_mixture_of_other_formulas": [{"formula": "K2NpS3", "space_group": "C2/m", "share_of_atoms": 0.444, "formation_energy_eV_per_atom": -1.769, "structure_is_from": "Alexandria"}, {"formula": "BaNpS3", "space_group": "Pnma", "share_of_atoms": 0.278, "formation_energy_eV_per_atom": -2.157, "structure_is_by_analogy": true}, {"formula": "KNp2S6", "space_group": "Immm", "share_of_atoms": 0.167, "formation_energy_eV_per_atom": -1.556, "structure_is_by_analogy": true}, {"formula": "BaS3", "space_group": "P-42_1m", "share_of_atoms": 0.111, "formation_energy_eV_per_atom": -1.321, "structure_is_from": "the Materials Project"}], "energy_above_that_mixture_meV_per_atom": 133}, "structure": {"cell": {"a": 5.199, "c": 25.598}, "sites": [["K", "4e", 0, 0, 0.1811], ["Ba", "2a", 0, 0, 0], ["Np", "4e", 0, 0, 0.3994], ["S", "2b", 0, 0, 0.5], ["S", "4e", 0, 0, 0.3046], ["S", "8g", 0, 0.5, 0.0911]], "relaxed_in": "r²SCAN+rVV10", "before_relaxation": {"source": "a calculated one from the Alexandria database", "space_group": "I4/mmm", "cell": {"a": 5.186, "c": 26.289}, "sites": [["K", "4e", 0, 0, 0.1851], ["Ba", "2a", 0, 0, 0], ["Np", "4e", 0, 0, 0.401], ["S", "2b", 0, 0, 0.5], ["S", "4e", 0, 0, 0.3077], ["S", "8g", 0, 0.5, 0.0913]]}}, "notes_on_the_results": {"notes": ["Through its 12 S, Ba shares faces with 4 Ba and 8 Np, and corners with 4 Ba. Through its 6 S, Np shares faces with 4 Ba, and corners with 5 Np (Np–S–Np 169 to 180°). That count leaves out K.", "The magnetic order is undecided, since the states that were compared may fill their orbitals differently.", "A distortion to a lower symmetry strains the crystal by up to 0.6% and shifts atoms by up to 0.03 Å, which is averaged out in the structure that is given.", "The band gap is indirect, from Γ to the zone-boundary point k = (0.5, 0.5, 0). The least direct gap lies at Γ. r²SCAN puts the filled 5f levels of neptunium too high and the empty ones too low, so the real gap may be much wider than r²SCAN's. Here k is in the reciprocal axes of the conventional cell.", "Its bands and formation energy have no values with spin–orbit coupling, since the further runs for that didn't find the crystal's gap again, even without the coupling. In r²SCAN+rVV10 their gaps are 0.21 eV with it and none without it, on their own k-mesh."]}, "run_times": {"relaxation_and_ground_state": ["The learned potential PET-OMat, first guess at the structure, which DFT may not use (12 atoms): 7 s on 4 vCPUs (Intel Xeon).", "r²SCAN+rVV10 single point, 7 runs (12 atoms): from 26 s (100 k-points, light settings) to 4.1 min (100 k-points, spin-polarised, light settings) on 4 vCPUs (Intel Xeon), summing to 10 min.", "r²SCAN+rVV10 single point, 16 runs (spin-polarised): from 20 s (24 atoms, 64 k-points, light settings) to 5.8 min (24 atoms, 100 k-points, light settings) on 16 vCPUs, summing to 34 min.", "r²SCAN+rVV10 relaxation, 5 runs (spin-polarised): from 2.4 min (12 atoms, 100 k-points, 6 steps) to 8.7 min (24 atoms, 60 k-points, 6 steps) on 16 vCPUs (Intel Xeon), summing to 22 min.", "r²SCAN+rVV10 single point with band energies, 3 runs (12 atoms, spin-polarised): from 1.7 min (100 k-points, bands at 28 k-points) to 3.6 min (100 k-points, bands at 129 k-points) on 16 vCPUs, summing to 7.6 min.", "r²SCAN+rVV10+SOC single point with band energies, 2 runs (12 atoms, 35 k-points): 8.1 min (bands at 11 k-points) and 22 min (with a search for the band edges over many further k-points) on 16 vCPUs (Intel Xeon).", "Together these used 26 vCPU-hours."]}}